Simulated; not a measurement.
{"formula": "Ag3PtF7", "space_group": "Cm", "property": "Raman spectrum", "method": {"name": "harmonic modes at Γ, from force constants, Born charges and Raman tensors by perturbation theory in r²SCAN, with Placzek's formula for a powder's areas at 532 nm and 300 K, off resonance", "program": "The DFT code, with our own scripts for the modes, their symmetries and their areas", "known_error": "In our tests on 40 insulators, half of 110 measured Raman lines were met within 1.4%, and nine in ten within 7%; the line of largest area was the one that is measured strongest in 8 of 10 crystals (whose spectra we took from memory), and no efficiency was set against a measured one."}, "notes": ["Strongest means of largest area. Widths aren't calculated, and a narrow line may stand taller.", "Only a few kinds of bond are examined in naming a mode's motion, so it may also stretch others.", "Stability away from Γ wasn't calculated.", "The values leave out spin–orbit coupling.", "The remaining notes are on the crystal's structure and ground state.", "r²SCAN puts Cu's and Ag's filled d levels too high, so such a compound's gap is typically 1 to 2 eV too narrow, and can close."], "caution": "Some of these results are doubtful; see the notes after them.", "values": {"lines_allowed_by_symmetry": 30, "strongest_line_cm-1": 568, "strongest_line_percent_of_area": 20, "strongest_line_efficiency_1e-9_per_cm_per_sr": 1400, "total_efficiency_1e-9_per_cm_per_sr": 6900, "lines": [{"frequency_cm-1": 35, "symmetry": "A″", "area_percent_of_strongest": null, "kinetic_energy_and_motion": "Ag 49%, F 48%"}, {"frequency_cm-1": 55, "symmetry": "A′", "area_percent_of_strongest": 7, "kinetic_energy_and_motion": "Ag 84%"}, {"frequency_cm-1": 59, "symmetry": "A″", "area_percent_of_strongest": 3, "kinetic_energy_and_motion": "Ag 64%, F 31%"}, {"frequency_cm-1": 71, "symmetry": "A′", "area_percent_of_strongest": 12, "kinetic_energy_and_motion": "Ag 68%, F 25%"}, {"frequency_cm-1": 75, "symmetry": "A″", "area_percent_of_strongest": "<1", "kinetic_energy_and_motion": "Ag 77%, F 22%"}, {"frequency_cm-1": 83, "symmetry": "A′", "area_percent_of_strongest": 2, "kinetic_energy_and_motion": "Ag 61%, F 28%"}, {"frequency_cm-1": 90, "symmetry": "A′", "area_percent_of_strongest": 6, "kinetic_energy_and_motion": "F 55%, Ag 35%"}, {"frequency_cm-1": 91, "symmetry": "A″", "area_percent_of_strongest": 2, "kinetic_energy_and_motion": "Ag 54%, F 30%, Pt 16%"}, {"frequency_cm-1": 103, "symmetry": "A′", "area_percent_of_strongest": 8, "kinetic_energy_and_motion": "F 90%; turns PtF₆ groups"}, {"frequency_cm-1": 106, "symmetry": "A″", "area_percent_of_strongest": 2, "kinetic_energy_and_motion": "Ag 73%, F 20%"}, {"frequency_cm-1": 110, "symmetry": "A′", "area_percent_of_strongest": 1, "kinetic_energy_and_motion": "Pt 37%, Ag 34%, F 29%"}, {"frequency_cm-1": 125, "symmetry": "A″", "area_percent_of_strongest": 21, "kinetic_energy_and_motion": "F 79%, Ag 20%; turns PtF₆ groups"}, {"frequency_cm-1": 150, "symmetry": "A′", "area_percent_of_strongest": "<1", "kinetic_energy_and_motion": "Ag 92%"}, {"frequency_cm-1": 191, "symmetry": "A′", "area_percent_of_strongest": 56, "kinetic_energy_and_motion": "F 98%; bends PtF₆ groups"}, {"frequency_cm-1": 205, "symmetry": "A″", "area_percent_of_strongest": 12, "kinetic_energy_and_motion": "F 99%; bends PtF₆ groups"}, {"frequency_cm-1": 213, "symmetry": "A′", "area_percent_of_strongest": 27, "kinetic_energy_and_motion": "F 94%; bends PtF₆ groups"}, {"frequency_cm-1": 218, "symmetry": "A′", "area_percent_of_strongest": 6, "kinetic_energy_and_motion": "F 97%; bends PtF₆ groups"}, {"frequency_cm-1": 237, "symmetry": "A″", "area_percent_of_strongest": 4, "kinetic_energy_and_motion": "F 93%; bends PtF₆ groups"}, {"frequency_cm-1": 248, "symmetry": "A″", "area_percent_of_strongest": "<1", "kinetic_energy_and_motion": "F 98%; bends PtF₆ groups"}, {"frequency_cm-1": 259, "symmetry": "A′", "area_percent_of_strongest": "<1", "kinetic_energy_and_motion": "F 88%; bends PtF₆ groups"}, {"frequency_cm-1": 278, "symmetry": "A′", "area_percent_of_strongest": 2, "kinetic_energy_and_motion": "F 88%; bends PtF₆ groups"}, {"frequency_cm-1": 287, "symmetry": "A″", "area_percent_of_strongest": 2, "kinetic_energy_and_motion": "F 88%; bends PtF₆ groups"}, {"frequency_cm-1": 339, "symmetry": "A″", "area_percent_of_strongest": 2, "kinetic_energy_and_motion": "F 91%; stretches Ag–F"}, {"frequency_cm-1": 356, "symmetry": "A′", "area_percent_of_strongest": 8, "kinetic_energy_and_motion": "F 90%; stretches Ag–F"}, {"frequency_cm-1": 526, "symmetry": "A′", "area_percent_of_strongest": 29, "kinetic_energy_and_motion": "F 87%; stretches Pt–F antisymmetrically"}, {"frequency_cm-1": 533, "symmetry": "A″", "area_percent_of_strongest": 28, "kinetic_energy_and_motion": "F 87%; stretches Pt–F antisymmetrically"}, {"frequency_cm-1": 538, "symmetry": "A′", "area_percent_of_strongest": 73, "kinetic_energy_and_motion": "F 89%; stretches Pt–F"}, {"frequency_cm-1": 554, "symmetry": "A′", "area_percent_of_strongest": 45, "kinetic_energy_and_motion": "F 95%; stretches Pt–F antisymmetrically"}, {"frequency_cm-1": 568, "symmetry": "A′", "area_percent_of_strongest": 100, "kinetic_energy_and_motion": "F 92%; stretches Pt–F"}, {"frequency_cm-1": 572, "symmetry": "A″", "area_percent_of_strongest": 42, "kinetic_energy_and_motion": "F 93%; stretches Pt–F antisymmetrically"}], "optical_modes_by_where_symmetry_allows_them": {"Raman and infrared": "17A′ + 13A″"}, "mean_electronic_permittivity": 3.66}, "structure": {"cell": {"a": 8.013, "b": 7.73, "c": 5.826, "beta": 118.15}, "sites": [["Ag", "2a", 0, 0, 0], ["Ag", "4b", 0.0078, 0.2309, 0.4014], ["Pt", "2a", 0.5022, 0, 0.9139], ["F", "2a", -0.0004, 0, 0.6179], ["F", "2a", 0.3703, 0, 0.1242], ["F", "2a", 0.6438, 0, 0.7187], ["F", "4b", 0.1605, 0.3144, 0.1427], ["F", "4b", 0.347, 0.1829, 0.6854]], "relaxed_in": "r²SCAN", "starting_structure": "a calculated one from the Alexandria database"}, "ground_state": {"method": "r²SCAN", "program": "dft", "energy_above_hull_meV_per_atom": 22, "magnetic_order": "none"}, "notes_on_the_results": {"notes": ["Its lines under 50 cm⁻¹ aren't counted among the strongest, in the shares or in the efficiencies. They lie close to the laser's own line, and their areas go nearly as the inverse square of an unsure frequency. As calculated, and in percent of the strongest line above 50 cm⁻¹, the area is 1 at 35 cm⁻¹.", "The line at 538 cm⁻¹ is 73% as strong as the strongest, so the calculation's error could make them change places.", "In the vibration at 568 cm⁻¹, with the largest move of an atom taken as 0.1 Å, the first-order changes of length include 0.00 to +0.11 Å for Pt–F (1.94 to 1.96 Å long, and changing most at 1.94) and −0.07 to 0.00 Å for Ag–F (2.20 to 2.62 Å long, and changing most at 2.45).", "For the three strongest lines above 50 cm⁻¹, the sites with at least 15% of the kinetic energy are: F5 (82%) in the A′ line at 568 cm⁻¹; F4 (47%) and F2 (41%) in the A′ line at 538 cm⁻¹; F4 (50%) and F5 (44%) in the A′ line at 191 cm⁻¹. An element's sites are numbered in the structure's order.", "With a least direct gap of only 1.64 eV in r²SCAN, the Raman strengths are rough, and in our test a gap of 1.2 eV gave ZnO the wrong strongest line. They grow fast as a gap narrows, so any error in the gap shows in them, and a laser of 2.33 eV that is near the real gap, or above it, gives other strengths, by resonance.", "Polar modes are given at their transverse frequencies, with only the Raman area that is scattered within about 15 cm⁻¹ of those. Their longitudinal and oblique waves scatter at other frequencies, up to 588 cm⁻¹, and are left out of the lines, the total and the shares.", "The remaining notes are on the crystal's structure and ground state.", "The crystal's relaxation moved far from the starting structure."]}, "run_times": {"this_property": ["r²SCAN DFPT Γ-point phonons, permittivity and Born charges with their ground state (11 atoms, 100 k-points, further k-points of its own for the field's response): 60 s on 16 vCPUs (AMD EPYC).", "r²SCAN DFPT Raman tensors and χ⁽²⁾ with their ground state (11 atoms, 4×4×4 k-mesh, further k-points of its own for the field's response): 3.5 min on 16 vCPUs (Intel Xeon).", "Together these used 73 vCPU-minutes."]}}